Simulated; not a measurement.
{"film": "Ir", "face": "Ir(211)", "precursor": "Ir(EtCp)(cod)", "co_reactants": ["H2"], "abbreviations": {"EtCpH": "1-ethylcyclopentadiene, C7H10", "EtCp": "ethylcyclopentadienyl, C7H9", "cod": "1,5-cyclooctadiene, C8H12"}, "about": "A calculated cycle of thermal atomic layer deposition (ALD), in growth on one face of the film itself, so it says nothing of nucleation on another material. Its values are calculated, and use a measurement only where they say so. The precursor and the process may never have been tried, and volatility wasn't calculated. * marks an adsorbed species, (g) a gas and (s) a solid. Formulas show which atoms are joined, and no multiple bonds.", "caveat": "In rev-vdW-DF2's tests of this slab with Cl, CO and an adatom, a finer k-mesh than the energies' moved an energy of adsorption by up to 0.008 eV (0.4%), a wider cell (where the site was the same) by 0.009 eV (0.5%), and more held layers by 0.02 eV (1.2%), where the percentages are of those energies' mean size.", "series": ["Thermal ALD on Ir(211) with H2, in which the metal's precursor changes", "Thermal ALD on Ir(211) from Ir(EtCp)(cod), in which the co-reactant changes", "Thermal ALD from Ir(EtCp)(cod) and H2, in which the film or its face changes"], "conditions": "Ir(EtCp)(cod) at 10 Pa for 2 s, then H2 at 100 Pa for 10 s, each followed by 5 s in vacuum.", "method": {"slab": "The slab was cut from the crystal at rev-vdW-DF2's lattice (a = 3.859 Å), and is 8.5 Å thick, with its lowest 50% of atoms held. It has (111) terraces three atoms wide, between (100) steps.", "dft": "Plane-wave PAW DFT in our DFT code. Each adsorbed fragment and each step was calculated alone on a slab about 11 to 14 Å wide. Learned potentials proposed poses and paths, and rev-vdW-DF2 gave the structures and the adsorbates' harmonic vibrations. r²SCAN+rVV10, optB88-vdW and RPBE are single points on those. optB88-vdW is close kin to rev-vdW-DF2, so their agreement shows little. RPBE has no dispersion, and can leave a molecule unbound on those structures, which acts as a false barrier to its landing, so its kinetics means little for bulky precursors.", "network": "The steps were listed by rule: the loss of each ligand, the scissions of small fragments, chosen transfers of H and of ligands, and the ways to volatile products. A step outside that list may be faster. A metal complex or silane that any of our cycles doses is taken only in the pose in which it lands, even where a step makes it on the face. Some have a form that is lower by 0.2 to about 2 eV, so such a step can be far too slow. A larger ligand breaks down only by the one or two routes that a rough search with the learned potential PET-MAD found easiest, and takes H in one order. That choice matters: for one Ru precursor, adding other cycles' carbon fragments cut the growth 7 to 600 times, and the precursor's own deposition thousands of times.", "rates": "Harmonic transition-state theory, on the adsorbates' own modes less a saddle's lowest, with those under 50 cm⁻¹ raised to that, and ideal gases with their full entropy. There's no tunnelling, and equivalent paths count once. Diffusion and a molecule's landing in its adsorbed state are assumed to have no barrier. An atom joins or leaves a solid, with no barrier, as a bare adatom. On a flat face a lone one usually lies well above the solid, so the last ligand may leave more easily at a real step or island. A metal atom can also do so with one of the face's O, as at a kink, and in a further run with one halogen. Either can give etching, which may or may not be real. Where DFT's layers of a compound film's own elements, or of Al or Zn, gather into islands, atoms also pass straight between those and the solids, which can speed etching as well as growth, though a step's values are a lone adatom's. Other atoms first have to leave theirs.", "simulation": "Our own mean-field rate equations, with 15 sites a nm² and nothing fitted to measurements, ran from the clean face for up to 100 cycles. Residues can go on building up for thousands, so even a growth that isn't marked as still changing may later fall, or stop. By-products never return, one with a metal, Si or B but no C or H leaves no faster than its vapour pressure in that functional allows (where it isn't also a reactant, and the calculated solids and 100 Pa of O2 can make it up; RPBE's is often many powers of ten above the others', and can give false etching), and the face keeps its structure. In a cycle, residues stay on top and block the face, and a solid that their chemical potentials favour is only noted. The precursor was also run by itself, on the steps that all its cycles on this face share, and once more with its metal's carbides, nitrides, oxides and phosphides free to grow and one atomic layer of the film within reach. Any carbon of its own can also become graphite, with no barrier, in a third such run, and in no other. In those three its own O, and its N except on a nitride, are crowded as its other fragments are. No other solid has a surface of its own, so the model can miss the growth of an oxide that ends a real window. The cycles ended sooner only where they repeated exactly, or were very slow to integrate. Any others are marked as still changing if their deposit varied by over 5% plus 0.005 atoms a nm² in the last 30, unless they swing. A swing's mean can depend on the time steps. Bare foreign adatoms that are under 1e-20 a site name no solid, unless the face also holds islands of them, or bare carbon chains.", "crowding": "A fragment's binding weakens as in DFT's layers of it, or of one with the same two or more atoms other than H, and steeply beyond the densest, which a small cell can make too sharp for a large ligand. Any other, and NH3, is raised by the layer's spreading pressure times its van der Waals footprint, and if it's volatile by at most its binding. Any attraction in DFT's layers is left out, unless single atoms gather into islands. A gas with a calculated vapour pressure counts as volatile above 1e-4 Pa, a sharp switch that can itself start or stop the growth. Only this cycle's own layers lend their curves, so another cycle on this face may crowd the same fragment differently. A molecule that may lie on top of the layer takes almost no room, so one that evaporates slowly can pile up past a layer. A metal complex's saddle is raised as its reactants are, and any other by the mean of its two sides. There are no hydrogen bonds between unlike species, so NH3 and H2O are hindered too much. In 5678 of our rev-vdW-DF2 calculations of a fragment or a saddle in a layer of another, made after this rule was chosen, the mean rise was 0.52 eV, and 0.80 eV by this rule, whose mean error was 0.50 eV (77% of the rises' mean size). 40% of those layers were of O, CO, Cl or F, and 75% on pure metals. A full layer can jam, since a step's products need their whole size in it, which can give a false lack of growth. Growth can be very sensitive to those sizes: making one residue 7% smaller cut one cycle's a hundredfold, and giving fragments that differ only in H their own sizes, in place of one, moved some onsets by over 200 K, in several functionals alike. The model also assumes that H crowds only H, that bare metal atoms crowd only each other, that a co-reactant's own O, N, halogen, Si, B, Al or Zn species crowd only each other (but for O beside a halide or oxide precursor), and that all the rest crowd each other. In DFT's layers those groups do crowd each other. The assumption stands in for a real layer's defects and for reactions on top of it, so the groups' amounts can add up to more than a real face holds. One further run has a single group. Where a layer was calculated in two cells, and its lone fragment binds more strongly in the wider one than in the narrower, that gain is left out, as is any smaller repulsion."}, "checks_against_measurements": ["This model missed our pass mark against published processes (70% of each outcome right, and temperatures within 50 K, better than guessing their median and 75% in order). So did an earlier version, whose cases guided its changes. It ran at its own doses, on flat faces, and is fitted to no case, but wasn't built blind to any. Growth counted, self-limited or not, at any temperature that the paper tried, unless one foreign solid stayed favoured. The figures are rev-vdW-DF2's. Its new cases are too few for a pass. Of 6 processes that grew the metal, it grew it in 3, but all of those are just old cases with one more dose. In 6 that grew an oxide or a nitride, it grew no metal, but nothing else either. For 7 precursors, its temperatures of decomposition were a mean 219 K from the published ones (42% of the absolute temperature; +162 K with its sign), or 120 K (23%; +40 K) if their carbon can become graphite, against 85 K for guessing their median. Many of the published ones are only upper bounds, and one is disputed. On the old cases, which are no test of the changes, it grew the metal in 19 of the 24 that did (RPBE in 4, and rev-vdW-DF2 in 2 if every adsorbate crowds every other), and wrongly in 3 of the 11 that didn't. It was off by 78 K (16%; +58 K) in 18 lowest reported temperatures of growth, against 47 K for guessing, and by 267 K (50%; +255 K) in 8 of decomposition, or 126 K (24%; +37 K) with graphite, against 86 K. Temperatures outside 50 to 650 °C count as those ends, and without graphite 9 of the 15 precursors didn't decompose below 650 °C. Most of the processes that grew the metal burn the ligands of Ru, Rh or Ir, and none confirms the model's growth from a chloride, or of a silicide or an aluminide.", "Against the tabulated enthalpies of 26 whole reactions of 12 precursors (halides, carbonyls and RuO₄), for each molecule of precursor, the mean absolute error was 1.57 eV (47% of the mean size) in rev-vdW-DF2, 1.59 (47%) in r²SCAN+rVV10, 1.94 (57%) in optB88-vdW and 1.76 (52%) in RPBE. Every one was too far uphill in every method, so the methods' spread doesn't show this error. VASP repeated three of them in all but RPBE, and was a further 0.05 to 0.36 eV uphill (2% to 13% of the error). In rev-vdW-DF2, 93 differences between them of over 0.3 eV (5.1 on average) were 15% off, and 95% had the right sign. So rev-vdW-DF2 missed our pass mark (0.5 eV and 15%). For 3 that burn two precursors' ligands, the mean absolute error was 5.53 eV (8.9% of the mean size) in rev-vdW-DF2, 4.46 (7.1%) in r²SCAN+rVV10, 5.67 (9.1%) in optB88-vdW and 4.88 (7.8%) in RPBE. So rev-vdW-DF2 missed our pass mark (the same).", "Against 15 barriers of small molecules on Ru, Rh, Ir and NiAl, derived from measurements (three are those of functionals that match molecular beams, one of them RPBE), the mean absolute error was 0.41 eV (46% of the mean size) in rev-vdW-DF2, 0.50 (55%) in r²SCAN+rVV10, 0.35 (39%) in optB88-vdW and 0.16 (18%) in RPBE. On average rev-vdW-DF2 put the 7 from the gas 0.56 eV (77%) too low, the 5 splittings on the surface 0.29 eV (31%) too low and the 3 recombinations 0.28 eV (22%) too high. In rev-vdW-DF2, 29 differences between them of over 0.2 eV (0.87 on average) were 58% off, and 86% had the right sign. So rev-vdW-DF2 missed our pass mark (0.2 eV and 25%, with differences under 50% off and 85% right in sign). RPBE met it. Trends between faces are barely tested. No measured case had a halogen, a precursor or a large ligand, or was on Mo or a silicide.", "Against 9 binding energies of H, O and small molecules on Ru, Rh and Ir, derived from measurements, the mean absolute error was 0.33 eV (29% of the mean size) in rev-vdW-DF2, 0.49 (43%) in r²SCAN+rVV10, 0.33 (29%) in optB88-vdW and 0.29 (25%) in RPBE. In rev-vdW-DF2, all of them were too strong. RPBE's error is mostly that of NH₃ and two alkanes, which it binds too weakly or not at all. In rev-vdW-DF2, 7 differences between them of over 0.2 eV (0.61 on average) were 25% off, and 100% had the right sign. So rev-vdW-DF2 missed our pass mark (0.2 eV and 25%, with differences under 50% off and 85% right in sign). Trends between faces are barely tested. No measured case had a halogen, a precursor or a large ligand, or was on Mo or a compound."], "this_network": {"fragments": 77, "steps": {"with a saddle": 96, "with an estimated top": 1}, "layers": 8}, "how_steps_are_given": "Each functional's list is the reaction energy and the barrier (electronic, in eV), and log10 of the rate constant per second at 200, 300 and 400 °C. All are for the bare face, and count from reactants that lie apart, so crowding changes them. A rate is the constant times each reactant's coverage, and a landing's is for one site at its dose's pressure. The bonds and the prefactor are rev-vdW-DF2's, and the prefactor goes with the electronic barrier at 300 °C. The lists of fastest steps rank only scissions, chosen transfers and desorption, and not additions or most other reverse steps, which may be faster.", "cycle": {"simulation": "rev-vdW-DF2's at 375 °C", "outcome": "self-limited growth", "its last cycle's balance for each Ir atom, to two figures, without traces but with side reactions, which an endless supply of gas can make huge": "Ir(EtCp)(cod)(g) + 19 H2(g) → Ir(s) + 15 CH4(g)", "route": "One closed route along that cycle's net flows, for one unit of Ir. Others run beside it, so its net reaction needn't be the balance.", "net": {"reaction": "Ir(EtCp)(cod)(g) + 39/2 H2(g) → Ir(s) + 15 CH4(g)", "electronic energy, and free energy at 200, 300 and 400 °C with each gas at 1 bar, in eV": {"rev-vdW-DF2": [-15.39, -10.68, -10.27, -9.79], "r²SCAN+rVV10": [-17.28, -12.56, -12.15, -11.68], "optB88-vdW": [-15.37, -10.66, -10.25, -9.77], "RPBE": [-17.68, -12.97, -12.56, -12.08]}, "agreement": "The functionals agree on the sign at 300 °C, where they differ by up to 2.31 eV, or 20% of its mean size.", "by_other_methods": {"about": "Enthalpy at 298 K, partly from measurement. The gases and the solid's free atoms are in each method, in Gaussians, with rev-vdW-DF2's vibrations. The atoms condense by their elements' measured enthalpies of sublimation (CRC Handbook, 2000), and a compound forms from its elements in rev-vdW-DF2. It has no spin–orbit coupling, whose lowering of a heavy atom would put deposition further downhill. No rate or simulation uses it. Against the tabulated enthalpies of 12 reductions of gaseous halides and oxides by H₂, the mean absolute error was 0.46 eV (20% of the mean size) in ωB97M-V, 0.55 (23%) in ωB97M(2) and 0.35 (15%) in CCSD(T). So ωB97M-V missed our pass mark (0.5 eV and 15%). On the 26 reactions by which the slabs' methods were checked, the mean absolute error was 0.72 eV (21% of the mean size) in ωB97M-V, 0.85 (25%) in ωB97M(2) and 0.32 (9.4%) in CCSD(T). On the 3 that burn ligands, the mean absolute error was 1.68 eV (2.7% of the mean size) in ωB97M-V, 1.68 (2.7%) in ωB97M(2) and 0.32 (2.1%) in CCSD(T) (on the 1 that gave a value). No scored case had Rh or Ir.", "enthalpy_at_25_°C_eV": {"CCSD(T)": -13.17, "ωB97M-V": -13.89, "ωB97M(2)": -13.01}}}, "doses": [{"dose": "Ir(EtCp)(cod)", "sum": "Ir(EtCp)(cod)(g) → Ir(s) + 2 CCHCHC(C)C* + CHCHC* + 15/2 H2(g)", "steps": [{"step": "Ir(EtCp)(cod)(g) → Ir(EtCp)(cod)*", "rev-vdW-DF2": [-4.35, 0.0, 3.6, 3.6, 3.5], "r²SCAN+rVV10": [-5.14, 0.0, 3.6, 3.6, 3.5], "optB88-vdW": [-4.16, 0.0, 3.6, 3.6, 3.5], "RPBE": [-0.61, 0.0, 3.3, 2.0, 1.2]}, {"step": "Ir(EtCp)(cod)* → Ir(cyclo[CCH2CH2CHCHCH2CH2CH])(EtCp)* + H*", "rev-vdW-DF2": [-1.52, 0.26, 11.9, 12.2, 12.4], "r²SCAN+rVV10": [-1.72, 0.27, 11.7, 12.1, 12.3], "optB88-vdW": [-1.38, 0.3, 11.4, 11.8, 12.1], "RPBE": [-1.8, 0.0, 13.0, 13.1, 13.1], "bonds_at_the_saddle": "C–H 1.40 Å", "log10_prefactor": 14.4}, {"step": "Ir(cyclo[CCH2CH2CHCHCH2CH2CH])(EtCp)* → Ir(EtCp)* + cyclo[CCH2CH2CHCHCH2CH2CH]*", "rev-vdW-DF2": [-0.47, 0.21, 10.6, 11.0, 11.3], "r²SCAN+rVV10": [0.18, 11.0, 11.3, 11.6], "optB88-vdW": [-0.53, 0.24, 10.3, 10.8, 11.1], "RPBE": [-0.86, 0.22, 10.6, 11.0, 11.3], "bonds_at_the_saddle": "Ir–C 2.42 Å", "log10_prefactor": 12.9}, {"step": "cyclo[CCH2CH2CHCHCH2CH2CH]* → cyclo[CCH2CH2CCHCH2CH2CH]* + H*", "rev-vdW-DF2": [-0.38, 0.25, 11.1, 11.4, 11.6], "r²SCAN+rVV10": [-0.35, 0.33, 10.2, 10.7, 11.0], "optB88-vdW": [-0.34, 0.3, 10.6, 11.0, 11.3], "RPBE": [-0.25, 0.38, 9.7, 10.2, 10.6], "bonds_at_the_saddle": "C–H 1.55 Å", "log10_prefactor": 13.6}, {"step": "cyclo[CCH2CH2CCHCH2CH2CH]* → cyclo[CCCH2CH2CCHCH2CH2]* + H*", "rev-vdW-DF2": [-0.88, 0.03, 13.0, 13.1, 13.1], "r²SCAN+rVV10": [-1.05, 0.0, 13.0, 13.1, 13.1], "optB88-vdW": [-0.81, 0.1, 12.6, 12.7, 12.7], "RPBE": [-0.87, 0.04, 13.0, 13.1, 13.1], "bonds_at_the_saddle": "C–H 1.32 Å", "log10_prefactor": 13.3}, {"step": "cyclo[CCCH2CH2CCHCH2CH2]* → cyclo[CCCH2CH2CHCCH2CH]* + H*", "rev-vdW-DF2": [-0.27, 0.73, 6.5, 7.6, 8.5], "r²SCAN+rVV10": [-0.33, 0.73, 6.5, 7.7, 8.5], "optB88-vdW": [-0.19, 0.83, 5.4, 6.8, 7.7], "RPBE": [-0.15, 0.87, 5.1, 6.5, 7.5], "bonds_at_the_saddle": "C–H 1.57 Å", "log10_prefactor": 14.1}, {"step": "Ir(EtCp)* → Ir(cyclo[C(CHCH3)CHCHCHCH])* + H*", "rev-vdW-DF2": [-0.89, 8.2, 9.0, 9.6], "r²SCAN+rVV10": [-1.03, 0.5, 8.6, 9.3, 9.9], "optB88-vdW": [-0.77, 0.65, 7.0, 8.1, 8.8], "RPBE": [-0.71, 0.63, 7.3, 8.2, 8.9], "bonds_at_the_saddle": "C–H 1.40 Å", "log10_prefactor": 13.7}, {"step": "cyclo[CCCH2CH2CHCCH2CH]* → CCH2CH2CHCCH2CHC*", "rev-vdW-DF2": [-0.14, 0.92, 3.9, 5.6, 6.7], "r²SCAN+rVV10": [-0.28, 0.89, 4.2, 5.8, 6.9], "optB88-vdW": [-0.09, 0.93, 3.8, 5.4, 6.6], "RPBE": [-0.01, 0.87, 4.4, 6.0, 7.1], "bonds_at_the_saddle": "C–C 1.93 Å", "log10_prefactor": 13.6}, {"step": "Ir(cyclo[C(CHCH3)CHCHCHCH])* → Ir* + cyclo[C(CHCH3)CHCHCHCH]*", "rev-vdW-DF2": [0.41, 0.97, 2.6, 4.4, 5.7], "r²SCAN+rVV10": [0.42, 1.04, 1.8, 3.8, 5.1], "optB88-vdW": [0.36, 0.93, 3.0, 4.7, 5.9], "RPBE": [0.52, 1.21, 0.1, 2.3, 3.9], "bonds_at_the_saddle": "Ir–C 2.73 Å", "log10_prefactor": 12.9}, {"step": "CCH2CH2CHCCH2CHC* → CCH2CH2CCCH2CHC* + H*", "rev-vdW-DF2": [-0.63, 0.95, 4.4, 5.9, 7.0], "r²SCAN+rVV10": [-0.73, 0.95, 4.4, 5.9, 7.0], "optB88-vdW": [-0.57, 1.18, 2.0, 4.0, 5.3], "RPBE": [-0.8, 1.49, -1.3, 1.2, 2.9], "bonds_at_the_saddle": "C–H 1.43 Å", "log10_prefactor": 14.3}, {"step": "CCH2CH2CCCH2CHC* → CCH2CH2C* + CCH2CHC*", "rev-vdW-DF2": [-0.3, 1.37, -1.0, 1.4, 3.2], "r²SCAN+rVV10": [-0.43, 1.38, -1.2, 1.3, 3.0], "optB88-vdW": [-0.28, 1.46, -2.0, 0.6, 2.4], "RPBE": [0.0, 1.69, -4.4, -1.4, 0.7], "bonds_at_the_saddle": "C–C 1.83 Å", "log10_prefactor": 13.4}, {"step": "cyclo[C(CHCH3)CHCHCHCH]* → cyclo[C(CHCH2)CHCHCHCH]* + H*", "rev-vdW-DF2": [-0.57, 0.38, 9.4, 9.9, 10.3], "r²SCAN+rVV10": [-0.68, 0.36, 9.7, 10.2, 10.5], "optB88-vdW": [-0.46, 0.52, 8.0, 8.7, 9.3], "RPBE": [-0.53, 0.51, 8.1, 8.8, 9.3], "bonds_at_the_saddle": "C–H 1.44 Å", "log10_prefactor": 13.3}, {"step": "cyclo[C(CHCH2)CHCHCHCH]* → cyclo[C(CHCH)CHCHCHCH]* + H*", "rev-vdW-DF2": [0.08, 0.68, 7.0, 8.0, 8.8], "r²SCAN+rVV10": [-0.02, 0.65, 7.3, 8.3, 9.0], "optB88-vdW": [0.19, 0.8, 5.8, 7.0, 7.9], "RPBE": [0.3, 0.87, 5.0, 6.4, 7.4], "bonds_at_the_saddle": "C–H 1.50 Å", "log10_prefactor": 14.0}, {"step": "cyclo[C(CHCH)CHCHCHCH]* → cyclo[C(CHCH)CCHCHCH]* + H*", "rev-vdW-DF2": [-0.27, 0.8, 6.3, 7.5, 8.4], "r²SCAN+rVV10": [-0.46, 0.73, 7.0, 8.1, 8.9], "optB88-vdW": [-0.11, 0.95, 4.7, 6.2, 7.3], "RPBE": [0.15, 1.2, 2.0, 4.0, 5.4], "bonds_at_the_saddle": "C–H 1.47 Å", "log10_prefactor": 14.6}, {"step": "cyclo[C(CHCH)CCHCHCH]* → cyclo[C(CCH)CCHCHCH]* + H*", "rev-vdW-DF2": [-0.34, 0.65, 7.4, 8.4, 9.2], "r²SCAN+rVV10": [-0.49, 0.59, 8.1, 9.0, 9.7], "optB88-vdW": [-0.25, 0.75, 6.4, 7.7, 8.5], "RPBE": [-0.3, 0.71, 6.8, 8.0, 8.8], "bonds_at_the_saddle": "C–H 1.48 Å", "log10_prefactor": 14.2}, {"step": "cyclo[C(CCH)CCHCHCH]* → cyclo[C(CCH)CCCHCH]* + H*", "rev-vdW-DF2": [0.48, 1.27, 1.8, 4.0, 5.5], "r²SCAN+rVV10": [0.63, 1.48, -0.4, 2.2, 4.0], "optB88-vdW": [0.35, 1.17, 2.9, 4.9, 6.3], "RPBE": [-0.04, 0.86, 6.2, 7.6, 8.6], "bonds_at_the_saddle": "C–H 1.50 Å", "log10_prefactor": 15.2}, {"step": "cyclo[C(CCH)CCCHCH]* → CHCC(C)CHCHC*", "rev-vdW-DF2": [-0.39, 0.9, 3.5, 5.2, 6.4], "r²SCAN+rVV10": [-0.42, 0.91, 3.4, 5.1, 6.3], "optB88-vdW": [-0.42, 0.88, 3.8, 5.4, 6.5], "RPBE": [-0.4, 0.91, 3.4, 5.1, 6.3], "bonds_at_the_saddle": "C–C 1.90 Å", "log10_prefactor": 13.1}, {"step": "CHCC(C)CHCHC* → CCHCHC(C)CC* + H*", "rev-vdW-DF2": [0.03, 0.92, 5.0, 6.5, 7.6], "r²SCAN+rVV10": [-0.1, 0.86, 5.6, 7.0, 8.0], "optB88-vdW": [0.07, 0.97, 4.5, 6.1, 7.2], "RPBE": [0.11, 0.99, 4.2, 5.9, 7.1], "bonds_at_the_saddle": "C–H 1.44 Å", "log10_prefactor": 14.6}, {"step": "CCHCHC(C)CC* → CCHCHC(C)C* + C*", "rev-vdW-DF2": [-0.23, 1.8, -5.8, -2.5, -0.2], "r²SCAN+rVV10": [-0.4, 1.82, -6.0, -2.7, -0.3], "optB88-vdW": [-0.15, 1.9, -6.9, -3.4, -1.0], "RPBE": [-0.19, 1.89, -6.8, -3.3, -0.9], "bonds_at_the_saddle": "C–C 2.02 Å", "log10_prefactor": 13.3}, {"step": "CCH2CH2C* → CCH2CHC* + H*", "rev-vdW-DF2": [-0.06, 0.94, 4.4, 6.0, 7.0], "r²SCAN+rVV10": [-0.15, 0.89, 4.9, 6.4, 7.4], "optB88-vdW": [0.01, 1.06, 3.1, 4.9, 6.1], "RPBE": [-0.04, 1.08, 2.9, 4.7, 6.0], "bonds_at_the_saddle": "C–H 1.42 Å", "log10_prefactor": 14.2}, {"step": "CCH2CHC* → CCHCHC* + H*", "times": "2", "rev-vdW-DF2": [-0.28, 0.95, 4.3, 5.8, 6.9], "r²SCAN+rVV10": [-0.36, 0.94, 4.4, 5.9, 7.0], "optB88-vdW": [-0.15, 1.11, 2.6, 4.4, 5.7], "RPBE": [-0.19, 1.2, 1.7, 3.6, 5.0], "bonds_at_the_saddle": "C–H 1.52 Å", "log10_prefactor": 14.2}, {"step": "CCHCHC* → CHCHC* + C*", "rev-vdW-DF2": [-0.35, 1.17, 1.0, 3.1, 4.6], "r²SCAN+rVV10": [-0.51, 1.11, 1.6, 3.6, 5.0], "optB88-vdW": [-0.35, 1.21, 0.6, 2.8, 4.3], "RPBE": [-0.3, 1.25, 0.2, 2.4, 4.0], "bonds_at_the_saddle": "C–C 1.73 Å", "log10_prefactor": 13.4}, {"step": "CCHCHC* + C* → CCHCHCC*", "rev-vdW-DF2": [0.04, 1.32, -0.5, 1.9, 3.7], "r²SCAN+rVV10": [0.12, 1.47, -2.1, 0.6, 2.5], "optB88-vdW": [0.05, 1.19, 0.8, 3.0, 4.6], "RPBE": [0.05, 1.17, 1.1, 3.3, 4.8], "bonds_at_the_saddle": "C–C 2.39 Å", "log10_prefactor": 13.5}, {"step": "CCHCHCC* + C* → CCHCHC(C)C*", "rev-vdW-DF2": [0.13, 1.7, -4.2, -1.0, 1.3], "r²SCAN+rVV10": [0.33, 1.86, -5.8, -2.3, 0.1], "optB88-vdW": [-0.01, 1.5, -2.0, 0.8, 2.8], "RPBE": [0.02, 1.52, -2.2, 0.7, 2.7], "bonds_at_the_saddle": "C–C 2.27 Å", "log10_prefactor": 14.0}, {"step": "2 H* → H2*, with no saddle by assumption", "times": "15/2", "note": "Many starts of H2* fell apart as they relaxed on the learned potential PET-MAD, so the simulation lets it split and rejoin with no saddle, beside any path that has one. DFT didn't test that.", "reaction_energy_eV": {"rev-vdW-DF2": 1.48, "r²SCAN+rVV10": 1.76, "optB88-vdW": 1.35, "RPBE": 1.31}}, {"step": "H2* → H2(g)", "times": "15/2", "rev-vdW-DF2": [0.06, 0.06, 11.6, 11.6, 11.5], "r²SCAN+rVV10": [0.07, 0.07, 11.5, 11.5, 11.4], "optB88-vdW": [0.07, 0.07, 11.4, 11.4, 11.4], "RPBE": [-0.02, 0.0, 12.4, 12.2, 12.1], "log10_prefactor": 12.1}, {"step": "Ir* → Ir(s)", "reaction_energy_eV": {"rev-vdW-DF2": -0.52, "r²SCAN+rVV10": -0.51, "optB88-vdW": -0.49, "RPBE": -0.47}}]}, {"dose": "H2", "sum": "2 CCHCHC(C)C* + CHCHC* + 27 H2(g) → 15 CH4(g)", "steps": [{"step": "CCHCHC(C)C* → CCHCHCC* + C*", "times": "2", "rev-vdW-DF2": [-0.13, 1.57, -2.7, 0.1, 2.2], "r²SCAN+rVV10": [-0.33, 1.54, -2.4, 0.5, 2.4], "optB88-vdW": [0.01, 1.52, -2.2, 0.6, 2.6], "RPBE": [-0.02, 1.5, -2.0, 0.8, 2.7], "bonds_at_the_saddle": "C–C 2.27 Å", "log10_prefactor": 14.0}, {"step": "CCHCHCC* → CCHCHC* + C*", "times": "2", "rev-vdW-DF2": [-0.04, 1.28, 0.4, 2.7, 4.4], "r²SCAN+rVV10": [-0.12, 1.35, -0.3, 2.1, 3.8], "optB88-vdW": [-0.05, 1.14, 1.9, 4.0, 5.4], "RPBE": [-0.05, 1.12, 2.1, 4.1, 5.5], "bonds_at_the_saddle": "C–C 2.39 Å", "log10_prefactor": 14.0}, {"step": "CCHCHC* → CHCHC* + C*", "times": "2", "values": "as above"}, {"step": "CHCHC* → CHC* + CH*", "times": "3", "rev-vdW-DF2": [-0.16, 1.4, -1.1, 1.4, 3.2], "r²SCAN+rVV10": [-0.22, 1.37, -0.8, 1.6, 3.4], "optB88-vdW": [-0.1, 1.43, -1.5, 1.1, 2.9], "RPBE": [-0.15, 1.45, -1.6, 1.0, 2.8], "bonds_at_the_saddle": "C–C 2.07 Å", "log10_prefactor": 13.7}, {"step": "H2(g) → H2*", "times": "27", "rev-vdW-DF2": [-0.06, 0.0, 5.8, 5.7, 5.7], "r²SCAN+rVV10": [-0.07, 0.0, 5.8, 5.7, 5.7], "optB88-vdW": [-0.07, 0.0, 5.8, 5.7, 5.7], "RPBE": [0.02, 0.02, 5.8, 5.7, 5.7]}, {"step": "CHC* → CH* + C*", "times": "3", "rev-vdW-DF2": [0.23, 1.35, -0.8, 1.7, 3.4], "r²SCAN+rVV10": [0.16, 1.33, -0.7, 1.8, 3.5], "optB88-vdW": [0.19, 1.31, -0.4, 1.9, 3.6], "RPBE": [0.15, 1.32, -0.5, 1.9, 3.6], "bonds_at_the_saddle": "C–C 2.28 Å", "log10_prefactor": 13.5}, {"step": "H2* → 2 H*, with no saddle by assumption", "times": "27", "note": "Many starts of H2* fell apart as they relaxed on the learned potential PET-MAD, so the simulation lets it split and rejoin with no saddle, beside any path that has one. DFT didn't test that.", "reaction_energy_eV": {"rev-vdW-DF2": -1.48, "r²SCAN+rVV10": -1.76, "optB88-vdW": -1.35, "RPBE": -1.31}}, {"step": "C* + H* → CH*", "times": "9", "rev-vdW-DF2": [-0.05, 0.89, 3.9, 5.6, 6.7], "r²SCAN+rVV10": [0.08, 0.97, 3.1, 4.9, 6.1], "optB88-vdW": [-0.09, 0.9, 3.8, 5.5, 6.7], "RPBE": [-0.12, 0.87, 4.1, 5.7, 6.9], "bonds_at_the_saddle": "C–H 1.51 Å", "log10_prefactor": 13.4}, {"step": "CH* + H* → CH2*", "times": "15", "rev-vdW-DF2": [0.4, 0.89, 3.4, 5.1, 6.3], "r²SCAN+rVV10": [0.51, 0.98, 2.4, 4.3, 5.6], "optB88-vdW": [0.3, 0.86, 3.6, 5.3, 6.5], "RPBE": [0.27, 0.84, 3.9, 5.5, 6.7], "bonds_at_the_saddle": "C–H 1.22 Å", "log10_prefactor": 12.9}, {"step": "CH2* + H* → CH3*", "times": "15", "rev-vdW-DF2": [0.44, 0.6, 6.7, 7.8, 8.7], "r²SCAN+rVV10": [0.48, 0.63, 6.3, 7.6, 8.4], "optB88-vdW": [0.43, 0.6, 6.6, 7.8, 8.6], "RPBE": [0.4, 0.57, 6.9, 8.1, 8.8], "bonds_at_the_saddle": "C–H 1.57 Å", "log10_prefactor": 13.1}, {"step": "CH3* + H* → CH4*", "times": "15", "rev-vdW-DF2": [0.8, 1.03, 2.4, 4.4, 5.9], "r²SCAN+rVV10": [0.94, 1.16, 1.0, 3.3, 4.9], "optB88-vdW": [0.68, 0.98, 2.9, 4.8, 6.2], "RPBE": [0.62, 0.93, 3.4, 5.3, 6.6], "bonds_at_the_saddle": "C–H 1.43 Å", "log10_prefactor": 13.5}, {"step": "CH4* → CH4(g)", "times": "15", "rev-vdW-DF2": [0.22, 0.22, 11.6, 11.9, 12.0], "r²SCAN+rVV10": [0.36, 0.36, 10.1, 10.6, 11.0], "optB88-vdW": [0.22, 0.22, 11.6, 11.9, 12.0], "RPBE": [-0.17, 0.0, 13.0, 13.1, 13.1], "log10_prefactor": 13.8}]}]}, "competing_reactions": {"fastest_steps_of_each_reactant_and_ligand": {"Ir(EtCp)(cod)*": [{"step": "Ir(EtCp)(cod)* → Ir(cyclo[CCH2CH2CHCHCH2CH2CH])(EtCp)* + H*", "values": "as above"}, {"step": "Ir(EtCp)(cod)* → Ir(cod)* + (EtCp)*", "rev-vdW-DF2": [-1.68, 8.0, 9.0, 9.7], "r²SCAN+rVV10": [-1.7, 0.57, 7.7, 8.8, 9.5], "optB88-vdW": [-1.76, 0.53, 8.2, 9.2, 9.9], "RPBE": [-2.57, 0.15, 12.2, 12.5, 12.7], "bonds_at_the_saddle": "Ir–C 2.62 Å", "log10_prefactor": 13.8}, {"step": "Ir(EtCp)(cod)* → Ir(EtCp)* + cod*", "note": "Its top is the highest of several saddles.", "rev-vdW-DF2": [-1.56, 6.6, 8.0, 8.9], "r²SCAN+rVV10": [-1.68, 0.86, 5.5, 7.0, 8.1], "optB88-vdW": [-1.65, 0.6, 8.3, 9.3, 10.1], "RPBE": [-2.35, 0.32, 11.2, 11.8, 12.2], "bonds_at_the_saddle": "Ir–C 3.51 Å", "log10_prefactor": 14.6}, {"step": "Ir(EtCp)(cod)* → Ir(EtCp)(cod)(g)", "rev-vdW-DF2": [4.35, 4.35, -26.5, -18.3, -12.5], "r²SCAN+rVV10": [5.14, 5.14, -34.9, -25.3, -18.5], "optB88-vdW": [4.16, 4.16, -24.4, -16.6, -11.1], "RPBE": [0.61, 0.61, 13.0, 13.1, 13.1], "log10_prefactor": 20.0}], "H2*": [{"step": "H2* → H2(g)", "values": "as above"}, {"step": "H2* → 2 H*", "rev-vdW-DF2": [-1.48, 0.1, 10.3, 10.5, 10.6], "r²SCAN+rVV10": [-1.76, 0.04, 11.0, 11.0, 11.1], "optB88-vdW": [-1.35, 0.12, 10.1, 10.3, 10.5], "RPBE": [-1.31, 0.23, 9.0, 9.4, 9.6], "bonds_at_the_saddle": "H–H 0.77 Å", "log10_prefactor": 11.4}], "(EtCp)*": [{"step": "(EtCp)* → cyclo[C(CHCH3)CHCHCHCH]* + H*", "rev-vdW-DF2": [-0.53, 0.4, 9.7, 10.3, 10.7], "r²SCAN+rVV10": [-0.69, 0.42, 9.6, 10.1, 10.5], "optB88-vdW": [-0.46, 0.37, 10.1, 10.6, 10.9], "RPBE": [-0.24, 0.46, 9.1, 9.8, 10.2], "bonds_at_the_saddle": "C–H 1.72 Å", "log10_prefactor": 13.8}], "cod*": [{"step": "cod* → cyclo[CCH2CH2CHCHCH2CH2CH]* + H*", "rev-vdW-DF2": [-0.42, 0.41, 9.7, 10.2, 10.5], "r²SCAN+rVV10": [-0.59, 0.38, 10.0, 10.5, 10.8], "optB88-vdW": [-0.26, 0.58, 7.8, 8.7, 9.2], "RPBE": [-0.3, 0.65, 7.2, 8.1, 8.8], "bonds_at_the_saddle": "C–H 1.49 Å", "log10_prefactor": 13.8}, {"step": "cod* → cod(g)", "rev-vdW-DF2": [3.26, 3.26, -15.5, -9.5, -5.4], "r²SCAN+rVV10": [3.78, 3.78, -21.0, -14.1, -9.3], "optB88-vdW": [3.17, 3.17, -14.5, -8.7, -4.7], "RPBE": [1.5, 1.5, 3.3, 5.9, 7.8], "log10_prefactor": 19.1}]}, "the_precursor_alone": {"about": "One dose and purge of the precursor on the clean face at 400 °C, in rev-vdW-DF2's simulation.", "gases_given_off_less_taken_up_per_nm2": {"H2(g)": 11, "Ir(EtCp)(cod)(g)": -1.4, "cyclo[C(CHCH3)CHCHCHCH](g)": 0.064}, "left_on_each_nm2": {"CCHCHC(C)C*": 2.7, "C2*": 0.46, "CCHCHC(C)CC*": 0.39, "CHCHC*": 0.18}, "one_of_its_routes": "Ir(EtCp)(cod)(g) → Ir(s) + 2 CCHCHC(C)C* + CHCHC* + 15/2 H2(g)", "steps": [{"step": "Ir(EtCp)(cod)(g) → Ir(EtCp)(cod)*", "values": "as above"}, {"step": "Ir(EtCp)(cod)* → Ir(cyclo[CCH2CH2CHCHCH2CH2CH])(EtCp)* + H*", "values": "as above"}, {"step": "Ir(cyclo[CCH2CH2CHCHCH2CH2CH])(EtCp)* → Ir(EtCp)* + cyclo[CCH2CH2CHCHCH2CH2CH]*", "values": "as above"}, {"step": "cyclo[CCH2CH2CHCHCH2CH2CH]* → cyclo[CCH2CH2CCHCH2CH2CH]* + H*", "values": "as above"}, {"step": "cyclo[CCH2CH2CCHCH2CH2CH]* → cyclo[CCCH2CH2CCHCH2CH2]* + H*", "values": "as above"}, {"step": "cyclo[CCCH2CH2CCHCH2CH2]* → cyclo[CCCH2CH2CHCCH2CH]* + H*", "values": "as above"}, {"step": "Ir(EtCp)* → Ir(cyclo[C(CHCH3)CHCHCHCH])* + H*", "values": "as above"}, {"step": "cyclo[CCCH2CH2CHCCH2CH]* → CCH2CH2CHCCH2CHC*", "values": "as above"}, {"step": "Ir(cyclo[C(CHCH3)CHCHCHCH])* → Ir* + cyclo[C(CHCH3)CHCHCHCH]*", "values": "as above"}, {"step": "CCH2CH2CHCCH2CHC* → CCH2CH2CCCH2CHC* + H*", "values": "as above"}, {"step": "CCH2CH2CCCH2CHC* → CCH2CH2C* + CCH2CHC*", "values": "as above"}, {"step": "cyclo[C(CHCH3)CHCHCHCH]* → cyclo[C(CHCH2)CHCHCHCH]* + H*", "values": "as above"}, {"step": "cyclo[C(CHCH2)CHCHCHCH]* → cyclo[C(CHCH)CHCHCHCH]* + H*", "values": "as above"}, {"step": "cyclo[C(CHCH)CHCHCHCH]* → cyclo[C(CHCH)CCHCHCH]* + H*", "values": "as above"}, {"step": "cyclo[C(CHCH)CCHCHCH]* → cyclo[C(CCH)CCHCHCH]* + H*", "values": "as above"}, {"step": "cyclo[C(CCH)CCHCHCH]* → cyclo[C(CCH)CCCHCH]* + H*", "values": "as above"}, {"step": "cyclo[C(CCH)CCCHCH]* → CHCC(C)CHCHC*", "values": "as above"}, {"step": "CHCC(C)CHCHC* → CCHCHC(C)CC* + H*", "values": "as above"}, {"step": "CCHCHC(C)CC* → CCHCHC(C)C* + C*", "values": "as above"}, {"step": "CCH2CH2C* → CCH2CHC* + H*", "values": "as above"}, {"step": "CCH2CHC* → CCHCHC* + H*", "times": "2", "values": "as above"}, {"step": "CCHCHC* → CHCHC* + C*", "values": "as above"}, {"step": "CCHCHC* + C* → CCHCHCC*", "values": "as above"}, {"step": "CCHCHCC* + C* → CCHCHC(C)C*", "values": "as above"}, {"step": "2 H* → H2*, with no saddle by assumption", "times": "15/2", "values": "as above"}, {"step": "H2* → H2(g)", "times": "15/2", "values": "as above"}, {"step": "Ir* → Ir(s)", "values": "as above"}]}, "by_thermodynamics": {"about": "Each reactant's most favourable overall reaction by itself or with the film, whatever its rate, among the calculated solids and this network's gases, by rev-vdW-DF2's free energy at 300 °C.", "Ir(EtCp)(cod)": {"reaction": "Ir(EtCp)(cod)(g) → Ir(s) + 39/4 C(s) + 21/4 CH4(g)", "electronic energy, and free energy at 200, 300 and 400 °C with each gas at 1 bar, in eV": {"rev-vdW-DF2": [-5.79, -8.85, -9.42, -9.96], "r²SCAN+rVV10": [-5.97, -9.03, -9.59, -10.14], "optB88-vdW": [-5.98, -9.04, -9.61, -10.15], "RPBE": [-5.19, -8.25, -8.82, -9.37]}, "agreement": "The functionals agree on the sign at 300 °C, where they differ by up to 0.79 eV, or 8% of its mean size."}, "H2": "none"}, "decomposition_in_the_gas": {"method": "Single points in Gaussian bases in our DFT code, on PBE0-D3(BJ) structures, for the single steps that a search with the learned potential OrbMol-v2 found likeliest. Saddles have transition-state theory's rates, and bonds that break without one a ceiling, from rejoining at every collision. The rates are for 10 Pa of the vapour in 100 Pa of N2, and are forward ones alone, so less is lost where the products rejoin. Surfaces, chains and routes of several steps aren't counted, and can be far faster. Against 5 measured rates of silanes' and aluminium alkyls' eliminations at high pressure, the rates were off by a mean factor of 18.1 in ωB97M-V, 19.8 in PBE0-D3(BJ) and 86.0 in r²SCAN-D4. As free-energy barriers, in ωB97M-V, 8 differences between them of over 0.2 eV (0.68 on average) were 29% off, and 100% had the right sign. So ωB97M-V missed our pass mark (tenfold, with differences under 50% off and 85% right in sign). No transition metal's rate was checked, nor the slowing at low pressure. These rates aren't in the simulation.", "Ir(EtCp)(cod)": {"fastest_at_400_°C": "Ir(EtCp)(cod) → Ir(cyclo[C(CH2)CHCHCHCH])(cod) + CH3", "doubts": ["A cyclic diene can pass its hydrogens to the metal and on to another ligand, or lose them as H2, in several steps, which the total lacks."], "log10 of a ceiling on the calculated channels' forward rate per second at 200, 300 and 400 °C": {"ωB97M-V": [-18.6, -12.0, -7.3], "PBE0-D3(BJ)": [-16.9, -10.6, -6.1], "r²SCAN-D4": [-13.4, -7.7, -3.7], "ωB97M(2)": [-18.9, -12.2, -7.5]}}, "H2": {"fastest_at_400_°C": "H2 → 2 H", "log10 of a ceiling on the calculated channels' forward rate per second at 200, 300 and 400 °C": {"ωB97M-V": [-39.8, -31.6, -25.8], "PBE0-D3(BJ)": [-38.0, -30.1, -24.5], "r²SCAN-D4": [-39.4, -31.3, -25.6], "ωB97M(2)": [-39.8, -31.6, -25.8], "CCSD(T)": [-40.2, -31.9, -26.1]}}}}, "simulated_growth": {"about": "Simulated every 25 °C. Growth is the metal's atoms a nm² in the last cycle, and counts from 0.15. It's unlimited, as in chemical vapour deposition, if it's over 30 or if a dose of the precursor by itself still deposits over a quarter as much after 200 to 1,900 s of it, on the shared steps, which lack any traps or routes that this cycle's add. That deposit may then still be changing, by tenfold or more. What one reactant deposits otherwise is named at about that share, and etching is a net loss of the metal. Such rates assume an endless supply of gas. Self-limited growth needn't be saturated, since the cycle may clear the residues that stop a reactant by itself. A window is where growth is self-limited, the metal's share of the deposit is within 9 at.% of the film's, the precursor doesn't go on depositing with its residues, and no foreign solid is named. One is named only if it's favoured at the end of every dose (in unlimited growth, of the precursor's), among the elements and the incomplete set of compounds, nearly all binary, that were calculated. The face also has to hold over one atom a nm² of each of its foreign elements, even if only in whole ligands, so a solid may be favoured within a window too. Of several, the one that gains most for each of its atoms is named, though another may be more stable. Where the cycles swing, and no solid passes that test in all of them, one that passes it in over half of them is named. All four functionals put every checked deposition from a halide, a carbonyl or RuO4 too far uphill, by about half of its enthalpy's mean size, so a lack of growth, or etching, may be false even where they agree.", "doubt": "In the model all sites are alike, and each fragment and top has the best place that was found, so on this face every site can act as the step's edge, and the terraces have no paths of their own. As the precursor lands, a ligand already lets go of much of its hold on the metal, so its binding includes that, and its first barriers aren't those of the whole molecule. Whether a search finds such a form is partly chance, and can make similar precursors' binding differ by over 2 eV. The precursor's carbon has no sink in the model's main runs, so any that stays shuts the face, and limits the growth by assumption. A lack of deposition by the precursor alone, or a window's upper end, is therefore no sign that it's stable. In the other limit, if its carbon can also become graphite with no barrier, which may be too easy, the precursor alone first goes on depositing at 375 °C in rev-vdW-DF2. Only bare C atoms and chains become graphite, so any other fragments can jam the face, and delay that by over 100 K. At 350 °C in r²SCAN+rVV10; 350 °C in optB88-vdW the cycles don't settle, but swing, and their mean is given. Such swings need the model's uniform layer, and may not be real. Whether rev-vdW-DF2 has a window rests on which adsorbates are assumed to crowd each other.", "rev-vdW-DF2": {"outcomes": {"50 °C": "no growth of Ir", "75 to 100 °C": "no growth of Ir, with solid C favoured", "125 to 175 °C": "no growth of Ir", "200 to 300 °C": "no growth of Ir, with solid C favoured", "325 to 650 °C": "self-limited growth"}, "°C": [100, 150, 200, 250, 300, 350, 400], "Ir in a cycle": [0, 0, 0, 0.0054, 0.047, 1.4, 1.4], "Ir from the precursor alone, with no sink for its carbon": [0, 0, 0, 0, 0, 0, 0], "Ir from the precursor alone, if its residues can form solids, and its carbon graphite, with no barrier": [0, 0, 0, 0, 0, 0, 1.5], "C left in broken ligands by its first dose": [21, 22, 22, 21, 21, 20, 20], "at_300_°C_where_the_cycles_give_no_growth": {"left_on_each_nm2": {"CHCHC*": 2.8, "CCHCHC(C)C*": 1.0, "C2*": 0.07}, "most_limiting_step": "CHCC(C)CHCHC* → CHCCCHCHC* + C*, in the dose and purge of H2. Its barrier on the bare face is 1.60 eV. Made ten times faster both ways, it raises the growth a few cycles later from 0.046 to 1.3, the most of 24 tried that pile up no residue. Over the last 20 of 200 more cycles the mean growth is 1.3 with that haste, and 0.042 without."}}, "r²SCAN+rVV10": {"outcomes": {"50 to 100 °C": "no growth of Ir", "125 °C": "no growth of Ir, with solid C favoured", "150 to 325 °C": "no growth of Ir", "350 to 650 °C": "self-limited growth"}, "°C": [100, 150, 200, 250, 300, 350, 400], "Ir in a cycle": [0, 0, 0, 0, 0.005, 0.18, 1.3], "Ir from the precursor alone, with no sink for its carbon": [0, 0, 0, 0, 0, 0, 0], "Ir from the precursor alone, if its residues can form solids, and its carbon graphite, with no barrier": [0, 0, 0, 0, 0, 0, 1.2], "where_the_layer_swings_from_cycle_to_cycle_so_that_the_last_ones'_mean_is_given": "350 °C", "C left in broken ligands by its first dose": [20, 22, 22, 21, 21, 21, 20], "at_325_°C_where_the_cycles_give_no_growth": {"left_on_each_nm2": {"CCHCHC(C)C*": 2.2, "CHCHC*": 2.2, "H*": 1.7, "CCHCHC(C)CC*": 0.054}}}, "optB88-vdW": {"outcomes": {"50 to 75 °C": "no growth of Ir", "100 to 250 °C": "no growth of Ir, with solid C favoured", "275 °C": "no growth of Ir", "300 to 325 °C": "no growth of Ir, with solid C favoured", "350 °C": "self-limited growth, with solid C favoured", "375 to 650 °C": "self-limited growth"}, "°C": [100, 150, 200, 250, 300, 350, 400], "Ir in a cycle": [0, 0, 0, 0.0081, 0.012, 0.33, 1.4], "Ir from the precursor alone, with no sink for its carbon": [0, 0, 0, 0, 0, 0, 0], "Ir from the precursor alone, if its residues can form solids, and its carbon graphite, with no barrier": [0, 0, 0, 0, 0, 0, 0.31], "where_the_layer_swings_from_cycle_to_cycle_so_that_the_last_ones'_mean_is_given": "350 °C", "C left in broken ligands by its first dose": [22, 23, 23, 22, 22, 22, 21], "at_325_°C_where_the_cycles_give_no_growth": {"left_on_each_nm2": {"CHCHC*": 2.7, "CCHCHC(C)C*": 1.0, "CCHCHC(C)CC*": 0.61}, "most_limiting_step": "CHCC(C)CHCHC* → CHCCCHCHC* + C*, in the dose and purge of H2. Its barrier on the bare face is 1.77 eV. Made ten times faster both ways, it raises the growth a few cycles later from 0.043 to 1.4, the most of 31 tried that pile up no residue. Over the last 20 of 200 more cycles the mean growth is 1.4 with that haste, and 0.043 without."}}, "RPBE": {"outcomes": {"50 to 150 °C": "no growth of Ir", "175 to 200 °C": "no growth of Ir, with solid C favoured", "225 to 325 °C": "no growth of Ir", "350 to 650 °C": "self-limited growth"}, "°C": [100, 150, 200, 250, 300, 350, 400], "Ir in a cycle": [0.0077, 0, 0, 0.0086, 0.02, 0.16, 0.4], "Ir from the precursor alone, with no sink for its carbon": [0, 0.02, 0, 0.0096, 0.0084, 0.0082, 0.0083], "Ir from the precursor alone, if its residues can form solids, and its carbon graphite, with no barrier": [0, 0.02, 0, 0.007, 0.0082, 0.059, 0.41], "still_changing_in_the_last_cycle": "150 and 200 °C", "C left in broken ligands by its first dose": [12, 12, 11, 11, 9.4, 7.7, 6.4], "at_325_°C_where_the_cycles_give_no_growth": {"left_on_each_nm2": {"CCHCHC(C)CC*": 1.6}, "most_limiting_step": "CCHCHC(C)CC* → CCHCHC(C)C* + C*, in the dose and purge of H2. Its barrier on the bare face is 1.89 eV. Made ten times faster both ways, it raises the growth a few cycles later from 0.064 to 0.17, the most of 39 tried that pile up no residue. Over the last 20 of 200 more cycles the mean growth is 0.18 with that haste, and 0.064 without."}}, "rev-vdW-DF2, if every adsorbate crowds every other": {"50 to 75 °C": "no growth of Ir", "100 to 325 °C": "no growth of Ir, with solid C favoured", "350 °C": "self-limited growth, with solid C favoured", "375 to 450 °C": "no growth of Ir, with solid C favoured", "475 to 600 °C": "self-limited growth, with solid C favoured", "625 to 650 °C": "self-limited growth"}}, "one_simulated_cycle": {"about": "Cycle 3 of rev-vdW-DF2's simulation at 375 °C, on each nm². Only the largest amounts are given.", "doses": [{"dose": "Ir(EtCp)(cod)", "gases_given_off_less_taken_up": {"H2(g)": 10, "Ir(EtCp)(cod)(g)": -1.3}, "left_after_its_purge": {"CCHCHC(C)C*": 1.7, "CHCHC*": 1.4, "C2*": 0.11, "CCHCHCC*": 0.071}}, {"dose": "H2", "gases_given_off_less_taken_up": {"H2(g)": -36, "CH4(g)": 20, "C2H4(g)": 0.048}, "left_after_its_purge": {}}]}, "simulated_window_up_to_400_°C": {"rev-vdW-DF2": "325 to 400 °C", "r²SCAN+rVV10": "350 to 400 °C", "optB88-vdW": "375 to 400 °C", "RPBE": "350 to 400 °C", "agreement": "All have one, and share 375 to 400 °C.", "rev-vdW-DF2, if every adsorbate crowds every other": "none", "what the precursor's own deposition leaves of each window if its carbon can also become graphite with no barrier": {"rev-vdW-DF2": "325 to 350 °C", "r²SCAN+rVV10": "350 to 375 °C", "optB88-vdW": "375 to 400 °C", "RPBE": "350 to 375 °C"}, "caveat": "Within rev-vdW-DF2's window, a long dose of the precursor by itself favours solid C. It might go on decomposing on that solid, which the model can't show, so a real window may end far lower.", "solids_within_a_cycle": "At 375 °C rev-vdW-DF2 favours solid C after Ir(EtCp)(cod), by 0.72 eV an atom. The model keeps such atoms on top, for another dose to remove, so a real film may be less pure, or that solid.", "self-limited growth, without the window's other conditions": {"rev-vdW-DF2": "325 to 400 °C", "r²SCAN+rVV10": "350 to 400 °C", "optB88-vdW": "350 to 400 °C", "RPBE": "350 to 400 °C"}}}